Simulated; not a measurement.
{"formula": "BaSm2PtO5", "space_group": "P4/mbm", "property": "point defect", "of": {"defect": "Ba on Pt's site"}, "method": {"name": "HSE06 supercell at one k-point, with the atoms held where r²SCAN left them after a search in PBEsol, and corrected for its size", "program": "VASP 6.6.1, with our DFT code for the band gap and the permittivities, and pydefect 0.10.1 for the correction"}, "notes": ["Charges from +2 to −2 were calculated, in a supercell of 72 atoms whose images lie 11.1 Å apart. There, at one mean-value k-point, away from Γ, VASP relaxed 13 defect structures with PBEsol, and then, with r²SCAN, the best at each charge that the defect held. A relaxation stops, often at its first step in the second functional, once it is predicted to gain under 4 meV more in the first or 8 meV in the second, and that gain is counted. One that runs out of steps may have up to 50 meV left. The size correction (after Kumagai and Oba) uses a static permittivity of 23 to 24 by axis.", "An electron that might trap itself beside it wasn't sought. Only the nearest neighbours are listed, so longer bonds may be left out.", "In such a compound of Pt, HSE06's gap may be too wide as well as too narrow, and the levels' depths err with it.", "The remaining notes are on the crystal's structure and ground state.", "Sm is calculated as trivalent, with its 4f electrons held in the core, so their moment and levels are left out. Its PAW file is pslibrary's, regenerated with an added f projector that was set by agreement with VASP.", "Sm's empty 4f level may really lie below the conduction band, and narrow the gap.", "The gap in r²SCAN is usually too narrow, unless a real 4f level lies inside it.", "With spin–orbit coupling a gap in r²SCAN is usually too narrow, so it needn't be nearer the real one than the gap without.", "The ground state's values with spin–orbit coupling are our DFT code's without it, plus the changes that VASP finds in r²SCAN, since our DFT code can't add it with our PAW files that hold 4f electrons in the core."], "caution": "Some of these results are doubtful; see the notes after them.", "structure": {"cell": {"a": 6.683, "c": 5.915}, "sites": [["Ba", "2a", 0, 0, 0], ["Sm", "4h", 0.1734, 0.6734, 0.5], ["Pt", "2d", 0, 0.5, 0], ["O", "2b", 0, 0, 0.5], ["O", "8k", 0.3603, 0.8603, 0.256]], "relaxed_in": "r²SCAN", "starting_structure": "a measured one from the Crystallography Open Database"}, "values": {"host_band_gap_eV": 3.9, "stable_charges": null, "transition_levels": [{"charges": "+1/0", "above_valence_band_eV": null, "below_conduction_band_eV": null}]}, "ground_state": {"method": "r²SCAN", "program": "our DFT code", "energy_above_hull_meV_per_atom": 0, "magnetic_order_without_4f_moments": "none"}, "notes_on_the_results": {"notes": ["VASP then ran HSE06 on two of the defect's structures and on the perfect cell, with the atoms held. Those are the states that were stable in r²SCAN or might become so, and the hybrid hasn't tested any other charge. The valence-band top is the perfect cell's highest level, moved by r²SCAN's step from its k-point to the true top, and the gap of 3.9 eV is HSE06's by our DFT code. These values leave out spin–orbit coupling, which narrows the ground state's gap by 0.14 eV. The 4f electrons of Sm are held in the core, so any band edge, level or trapping that they would bring is left out.", "The study in r²SCAN has these doubts. A hole traps itself beside it by 0.21 eV, and in the perfect crystal by 0.41 eV, so the defect hardly binds it, and the energy and levels at a charge of +1 aren't counted. The hybrid ran only on its structures, so a level beside a charge of +1 isn't settled here either.", "As the Fermi level rises through the gap, the defect's charge seems to go from +1 to 0. (+1/0) isn't settled, and came out 0.15 eV above the valence-band top and 3.75 eV below the conduction-band bottom. No negative state was found to be stable in the gap.", "Counting from the valence-band top, the study from r²SCAN's energies, in the same gap, has (+1/0) at 0.21 eV. That study's energy at a charge of +1 isn't plain r²SCAN's, whose self-interaction tends to spread a carrier. The trapped hole's energy is taken from its orbital, as calculated in the same structure without that carrier. Not all of that study's levels are settled.", "At a charge of 0, it has 6 O at 2.40 to 2.89 Å, where Pt had 4 O at 2.01 Å, and lies 0.9 Å off the site. At a charge of +1, with one unpaired electron and 85% of the atoms' spin on two O, it has 5 O at 2.39 to 2.91 Å, where Pt had 4 O at 2.01 Å, and lies 0.8 Å off the site.", "The remaining notes are on the crystal's structure and ground state.", "The ground state's band edges weren't searched for again with spin–orbit coupling, so its gap with that may be too wide."], "on_the_method": {"known_error": "This sort of defect wasn't checked systematically, but donors' levels deeper than 0.1 eV were 0.3 eV from measured ones on average, and anion vacancies' 0.5 eV."}}, "run_times": {"this_property": ["Our DFT code, r²SCAN single point (18 atoms, 36 k-points): 8 s on 4 vCPUs (AMD EPYC).", "Our DFT code, HSE06 single point with band energies (18 atoms, 36 k-points, bands at 3 k-points): 2.1 min on 16 vCPUs (AMD EPYC).", "Our DFT code, r²SCAN single point with band energies (18 atoms, 5×5×5 k-mesh, bands at 4 k-points): 15 s on 4 vCPUs (AMD EPYC).", "Our DFT code, r²SCAN DFPT Γ-point phonons, permittivity and Born charges with their ground state (18 atoms, 36 k-points, 128-point k-mesh for the field's response in a reduced basis): 4.1 min on 16 vCPUs (AMD EPYC).", "pydefect, finite-size charge corrections, 16 runs: 2 to 4 s each on 4 vCPUs, summing to 37 s.", "Its runs, timed or not, include those on the perfect crystal, and the semilocal search for the defect's structures."]}}